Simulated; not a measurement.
{"formula": "ZrPdSi", "space_group": "Pnma", "property": "phonon spectrum", "method": {"name": "harmonic phonons by finite displacements in r²SCAN", "program": "The DFT code for the forces and phonopy 4.13 for the interpolation, with our own scripts for the force constants and sums", "known_error": "In our tests on crystals that r²SCAN makes metals without moments, the entropy at 298 K was typically 2% from the measured one and at worst 13% too low (13 crystals), the highest optical frequency at Γ, without any longitudinal shift, typically 4% and at worst 14% (14), and the zone's boundary wasn't tested."}, "notes": ["The force constants are from frozen waves at 10 distinct wavevectors, on a superlattice that is at least 13 Å across.", "The electrons are smeared by 0.15 eV, which weakens any anomaly that comes from the Fermi surface.", "The sums over the modes are given whether or not the crystal survives to each temperature, and leave out anharmonicity, thermal expansion and the electrons' part.", "The k-points can move a metal's low modes far: in our tests a denser mesh raised one by half in one metal, and made a large imaginary one real in another.", "An instability that the Fermi surface causes between the calculated wavevectors could be missed, as could a weak one to a uniform strain.", "The Debye temperature is that of a Debye spectrum with the same mean frequency, and can lie far from the usual one, which rests on the sound waves.", "The dispersion's lines are in the reciprocal axes of the conventional cell, and run from Γ up to the wave that doubles the primitive cell. A point with * is interpolated, which is least sure for the lowest branches, and can make a real mode imaginary.", "Wavevectors q are in the reciprocal axes of the conventional cell."], "caution": "Some of these results are doubtful; see the notes after them.", "values": {"has_imaginary_modes": false, "highest_frequency_cm-1": 374, "optical_frequencies_at_gamma_cm-1": [105, 114, 121, 135, 140, 144, 146, 146, 147, 156, 159, 159, 161, 168, 175, 175, 179, 179, 180, 205, 207, 314, 323, 325, 329, 332, 338, 339, 340, 343, 346, 348, 360], "frequencies_at_zone_boundary_cm-1": {"q = (0, 0, 1/2)": [75, 75, 75, 75, 122, 122, 133, 133, 145, 145, 151, 151, 154, 154, 158, 158, 165, 165, 170, 170, 184, 184, 210, 210, 319, 319, 329, 329, 331, 331, 340, 340, 343, 343, 358, 358], "q = (1/2, 0, 0)": [83, 83, 88, 88, 119, 119, 131, 131, 136, 136, 148, 148, 156, 156, 160, 160, 168, 168, 178, 178, 181, 181, 204, 204, 322, 322, 325, 325, 329, 329, 342, 342, 345, 345, 351, 351], "q = (1/2, 0, 1/2)": [97, 97, 98, 98, 109, 109, 125, 125, 138, 138, 156, 156, 162, 162, 164, 164, 166, 166, 174, 174, 190, 190, 194, 194, 323, 323, 327, 327, 331, 331, 338, 338, 348, 348, 351, 351], "q = (0, 1/2, 1/2)": [117, 117, 123, 123, 131, 131, 135, 135, 144, 144, 149, 149, 154, 154, 159, 159, 168, 168, 170, 170, 189, 189, 195, 195, 315, 315, 323, 323, 329, 329, 341, 341, 365, 365, 374, 374], "q = (0, 1/2, 0)": [120, 120, 124, 124, 125, 125, 127, 127, 138, 138, 145, 145, 156, 156, 161, 161, 173, 173, 184, 184, 187, 187, 190, 190, 314, 314, 322, 322, 332, 332, 342, 342, 363, 363, 374, 374], "q = (1/2, 1/2, 1/2)": [120, 120, 120, 120, 124, 124, 124, 124, 143, 143, 143, 143, 167, 167, 167, 167, 177, 177, 177, 177, 180, 180, 180, 180, 318, 318, 318, 318, 336, 336, 336, 336, 372, 372, 372, 372], "q = (1/2, 1/2, 0)": [121, 121, 121, 121, 126, 126, 126, 126, 144, 144, 144, 144, 155, 155, 155, 155, 175, 175, 175, 175, 189, 189, 189, 189, 319, 319, 319, 319, 335, 335, 335, 335, 369, 369, 369, 369]}, "dispersion_cm-1": {"(ζ, 0, 0)": {"ζ = 0": [0, 0, 0, 105, 114, 121, 135, 140, 144, 145, 146, 147, 156, 159, 159, 161, 168, 175, 175, 179, 179, 180, 205, 207, 314, 323, 325, 329, 331, 338, 339, 340, 343, 346, 348, 360], "ζ = 1/4*": [45, 49, 73, 103, 109, 116, 137, 137, 137, 144, 146, 147, 155, 157, 162, 164, 167, 171, 171, 176, 180, 192, 198, 207, 318, 323, 325, 327, 331, 333, 339, 341, 345, 347, 348, 357], "ζ = 1/2": [83, 83, 88, 88, 119, 119, 131, 131, 136, 136, 148, 148, 156, 156, 160, 160, 168, 168, 178, 178, 181, 181, 204, 204, 322, 322, 325, 325, 329, 329, 342, 342, 345, 345, 351, 351]}, "(0, ζ, 0)": {"ζ = 0": [0, 0, 0, 105, 114, 121, 135, 140, 144, 145, 146, 147, 156, 159, 159, 161, 168, 175, 175, 179, 179, 180, 205, 207, 314, 323, 325, 329, 331, 338, 339, 340, 343, 346, 348, 360], "ζ = 1/4*": [74, 80, 113, 119, 120, 125, 134, 134, 136, 137, 142, 147, 154, 157, 157, 165, 171, 177, 178, 179, 182, 188, 192, 197, 319, 323, 327, 329, 330, 331, 340, 340, 355, 360, 361, 362], "ζ = 1/2": [120, 120, 124, 124, 125, 125, 127, 127, 138, 138, 145, 145, 156, 156, 161, 161, 173, 173, 184, 184, 187, 187, 190, 190, 314, 314, 322, 322, 332, 332, 342, 342, 363, 363, 374, 374]}, "(0, 0, ζ)": {"ζ = 0": [0, 0, 0, 105, 114, 121, 135, 140, 144, 145, 146, 147, 156, 159, 159, 161, 168, 175, 175, 179, 179, 180, 205, 207, 314, 323, 325, 329, 331, 338, 339, 340, 343, 346, 348, 360], "ζ = 1/4*": [39, 39, 68, 98, 103, 126, 135, 141, 143, 146, 146, 149, 156, 158, 160, 163, 167, 168, 169, 174, 181, 184, 208, 208, 315, 322, 326, 329, 331, 336, 339, 342, 343, 343, 353, 360], "ζ = 1/2": [75, 75, 75, 75, 122, 122, 133, 133, 145, 145, 151, 151, 154, 154, 158, 158, 165, 165, 170, 170, 184, 184, 210, 210, 319, 319, 329, 329, 331, 331, 340, 340, 343, 343, 358, 358]}}, "density_of_states": {"bin_width_cm-1": 20, "percent_of_modes": [0, 0, 1, 1, 3, 7, 12, 17, 15, 10, 2, 0, 0, 0, 0, 3, 16, 8, 6]}, "mean_frequency_cm-1": 212, "mean_frequency_by_element_cm-1": {"Zr": 173, "Pd": 145, "Si": 318}, "debye_temperature_of_the_mean_frequency_K": 407, "widest_gap_cm-1": 103, "branch_groups": [{"branches": 24, "range_cm-1": [0, 210], "kinetic_energy_percent": {"Pd": 48, "Zr": 47}}, {"branches": 12, "range_cm-1": [313, 374], "kinetic_energy_percent": {"Si": 89}}], "zero_point_energy_meV_per_atom": 39.5, "vibrational_free_energy_meV_per_atom": {"50 K": 39, "100 K": 37, "200 K": 23, "298 K": -2, "600 K": -118, "1000 K": -331}, "vibrational_entropy_J_per_K_mol_atoms": {"50 K": 1.7, "100 K": 7.7, "200 K": 19.5, "298 K": 28.1, "600 K": 44.6, "1000 K": 57.1}, "isochoric_heat_capacity_J_per_K_mol_atoms": {"50 K": 4.8, "100 K": 13.0, "200 K": 20.3, "298 K": 22.6, "600 K": 24.3, "1000 K": 24.7}, "isochoric_specific_heat_at_298_K_J_per_g_K": 0.3, "mean_on_site_force_constant_N_per_m": {"Zr": 177, "Pd": 146, "Si": 174}, "rms_displacement_along_one_axis_at_298_K_Å": {"Zr": 0.061, "Pd": 0.066, "Si": 0.067}, "rms_displacement_along_one_axis_at_0_K_Å": {"Zr": 0.034, "Pd": 0.035, "Si": 0.046}, "rms_displacement_by_axis_at_298_K_Å": {"Zr": {"a": 0.059, "b": 0.064, "c": 0.06}, "Pd": {"a": 0.067, "b": 0.066, "c": 0.065}, "Si": {"a": 0.067, "b": 0.064, "c": 0.069}}}, "structure": {"cell": {"a": 6.637, "b": 3.898, "c": 7.614}, "sites": [["Zr", "4c", 0.026, 0.25, 0.1807], ["Pd", "4c", 0.1427, 0.25, 0.5616], ["Si", "4c", 0.2612, 0.25, 0.8774]], "relaxed_in": "r²SCAN", "starting_structure": "a calculated one from the Materials Project"}, "ground_state": {"method": "r²SCAN", "program": "dft", "energy_above_hull_meV_per_atom": 0, "magnetic_order": "none"}, "notes_on_the_results": {"notes": ["The zone's boundary is listed only where a wave doubles the cell. The softest mode there has 58% of its kinetic energy on Pd and 33% on Zr, and moves the atoms mostly along a. Pd moves furthest.", "It's calculated as a metal, without LO–TO splitting, so if the real crystal has a gap, the top of each band of modes may be too low."]}, "run_times": {"this_property": ["r²SCAN single point, 69 runs: from 20 s (12 atoms, 512 k-points) to 6.0 min (48 atoms, 128 k-points) on 16 vCPUs, summing to 2.6 h.", "phonopy, phonon spectrum and thermal properties from given force constants (12 atoms): 1 s on 4 vCPUs (AMD EPYC).", "phonopy, phonon density of states from given force constants (12 atoms): 1 s on 4 vCPUs (AMD EPYC).", "phonopy, phonon dispersion from given force constants (12 atoms): 1 s on 4 vCPUs (AMD EPYC).", "Together these used 42 vCPU-hours."]}}